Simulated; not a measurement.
{"film": "TiSi2", "face": "C54-TiSi₂(131)", "precursor": "Ti(C6H6)2", "co_reactants": ["SiH3N(CH3)2"], "abbreviations": {"C6H6": "benzene, C6H6"}, "about": "A calculated cycle of thermal atomic layer deposition (ALD), in growth on one face of the film itself, so it says nothing of nucleation on another material. Its values are calculated, and use a measurement only where they say so. The precursor and the process may never have been tried, and volatility wasn't calculated. * marks an adsorbed species, (g) a gas and (s) a solid. Formulas show which atoms are joined, and no multiple bonds.", "caveat": "In rev-vdW-DF2's tests of this slab with Cl, CO and an adatom, a finer k-mesh than the energies' moved an energy of adsorption by up to 0.01 eV (0.8%), a wider cell (where the site was the same) by 0.008 eV (0.5%), and more held layers by 0.01 eV (0.7%), where the percentages are of those energies' mean size. By rev-vdW-DF2's static energies this ending would take up more Si even at the film's Si-poor limit, so a lone fragment here binds to a face that would probably be partly covered. The film is taken to be this form of the crystal, though it may grow in another, or be amorphous.", "series": ["Thermal ALD on C54-TiSi₂(131) with SiH3N(CH3)2, in which the metal's precursor changes", "Thermal ALD on C54-TiSi₂(131) from Ti(C6H6)2, in which the co-reactant changes", "Thermal ALD from Ti(C6H6)2 and SiH3N(CH3)2, in which the film or its face changes"], "conditions": "Ti(C6H6)2 at 10 Pa for 2 s, then SiH3N(CH3)2 at 100 Pa for 10 s, each followed by 5 s in vacuum.", "method": {"slab": "The slab was cut from the crystal at rev-vdW-DF2's lattice (a = 4.805, b = 8.267, c = 8.541 Å), and is 7.5 Å thick, with its lowest 50% of atoms held and Si and Ti outermost. In rev-vdW-DF2 its surface energy is 10% above that of the lowest face that was tried, (111), at chemical potentials midway between those of the film's equilibria with its two neighbouring solids.", "dft": "Plane-wave PAW DFT in our DFT code. Each adsorbed fragment and each step was calculated alone on a slab about 11 to 14 Å wide. Learned potentials proposed poses and paths, and rev-vdW-DF2 gave the structures and the adsorbates' harmonic vibrations. r²SCAN+rVV10, optB88-vdW and RPBE are single points on those. optB88-vdW is close kin to rev-vdW-DF2, so their agreement shows little. RPBE has no dispersion, and can leave a molecule unbound on those structures, which acts as a false barrier to its landing, so its kinetics means little for bulky precursors.", "network": "The steps were listed by rule: the loss of each ligand, the scissions of small fragments, chosen transfers of H and of ligands, and the ways to volatile products. A step outside that list may be faster. A metal complex or silane that any of our cycles doses is taken only in the pose in which it lands, even where a step makes it on the face. Some have a form that is lower by 0.2 to about 2 eV, so such a step can be far too slow. A larger ligand breaks down only by the one or two routes that a rough search with the learned potential PET-MAD found easiest, and takes H in one order. That choice matters: for one Ru precursor, adding other cycles' carbon fragments cut the growth 7 to 600 times, and the precursor's own deposition thousands of times.", "rates": "Harmonic transition-state theory, on the adsorbates' own modes less a saddle's lowest, with those under 50 cm⁻¹ raised to that, and ideal gases with their full entropy. There's no tunnelling, and equivalent paths count once. Diffusion and a molecule's landing in its adsorbed state are assumed to have no barrier. An atom joins or leaves a solid, with no barrier, as a bare adatom. On a flat face a lone one usually lies well above the solid, so the last ligand may leave more easily at a real step or island. A metal atom can also do so with one of the face's O, as at a kink, and in a further run with one halogen. Either can give etching, which may or may not be real. Where DFT's layers of a compound film's own elements, or of Al or Zn, gather into islands, atoms also pass straight between those and the solids, which can speed etching as well as growth, though a step's values are a lone adatom's. Other atoms first have to leave theirs.", "simulation": "Our own mean-field rate equations, with 15 sites a nm² and nothing fitted to measurements, ran from the clean face for up to 100 cycles. Residues can go on building up for thousands, so even a growth that isn't marked as still changing may later fall, or stop. By-products never return, one with a metal, Si or B but no C or H leaves no faster than its vapour pressure in that functional allows (where it isn't also a reactant, and the calculated solids and 100 Pa of O2 can make it up; RPBE's is often many powers of ten above the others', and can give false etching), and the face keeps its structure. In a cycle, residues stay on top and block the face, and a solid that their chemical potentials favour is only noted. The precursor was also run by itself, on the steps that all its cycles on this face share, and once more with its metal's carbides, nitrides, oxides and phosphides free to grow and one atomic layer of the film within reach. Any carbon of its own can also become graphite, with no barrier, in a third such run, and in no other. In those three its own O, and its N except on a nitride, are crowded as its other fragments are. No other solid has a surface of its own, so the model can miss the growth of an oxide that ends a real window. The cycles ended sooner only where they repeated exactly, or were very slow to integrate. Any others are marked as still changing if their deposit varied by over 5% plus 0.005 atoms a nm² in the last 30, unless they swing. A swing's mean can depend on the time steps. The metal and each calculated compound of the film's two elements can grow, with no barrier to nucleation or to mixing, though a bare metal atom reaches a compound only through its pure solid, and one atomic layer of the earlier film can react in each cycle, or in the whole of a reactant's run by itself. Many windows rest on that depth. Si or B that nothing takes up stays adsorbed, so its dose limits itself by assumption. Bare foreign adatoms that are under 1e-20 a site name no solid, unless the face also holds islands of them, or bare carbon chains.", "crowding": "A fragment's binding weakens as in DFT's layers of it, or of one with the same two or more atoms other than H, and steeply beyond the densest, which a small cell can make too sharp for a large ligand. Any other, and NH3, is raised by the layer's spreading pressure times its van der Waals footprint, and if it's volatile by at most its binding. Any attraction in DFT's layers is left out, unless single atoms gather into islands. A gas with a calculated vapour pressure counts as volatile above 1e-4 Pa, a sharp switch that can itself start or stop the growth. Only this cycle's own layers lend their curves, so another cycle on this face may crowd the same fragment differently. A molecule that may lie on top of the layer takes almost no room, so one that evaporates slowly can pile up past a layer. A metal complex's saddle is raised as its reactants are, and any other by the mean of its two sides. There are no hydrogen bonds between unlike species, so NH3 and H2O are hindered too much. In 5678 of our rev-vdW-DF2 calculations of a fragment or a saddle in a layer of another, made after this rule was chosen, the mean rise was 0.52 eV, and 0.80 eV by this rule, whose mean error was 0.50 eV (77% of the rises' mean size). 40% of those layers were of O, CO, Cl or F, and 75% on pure metals. A full layer can jam, since a step's products need their whole size in it, which can give a false lack of growth. Growth can be very sensitive to those sizes: making one residue 7% smaller cut one cycle's a hundredfold, and giving fragments that differ only in H their own sizes, in place of one, moved some onsets by over 200 K, in several functionals alike. The model also assumes that H crowds only H, that bare metal atoms crowd only each other, that a co-reactant's own O, N, halogen, Si, B, Al or Zn species crowd only each other (but for O beside a halide or oxide precursor), and that all the rest crowd each other. In DFT's layers those groups do crowd each other. The assumption stands in for a real layer's defects and for reactions on top of it, so the groups' amounts can add up to more than a real face holds. One further run has a single group. Where a layer was calculated in two cells, and its lone fragment binds more strongly in the wider one than in the narrower, that gain is left out, as is any smaller repulsion."}, "checks_against_measurements": ["This model missed our pass mark against published processes (70% of each outcome right, and temperatures within 50 K, better than guessing their median and 75% in order). So did an earlier version, whose cases guided its changes. It ran at its own doses, on flat faces, and is fitted to no case, but wasn't built blind to any. Growth counted, self-limited or not, at any temperature that the paper tried, unless one foreign solid stayed favoured. The figures are rev-vdW-DF2's. Its new cases are too few for a pass. Of 6 processes that grew the metal, it grew it in 3, but all of those are just old cases with one more dose. In 6 that grew an oxide or a nitride, it grew no metal, but nothing else either. For 7 precursors, its temperatures of decomposition were a mean 219 K from the published ones (42% of the absolute temperature; +162 K with its sign), or 120 K (23%; +40 K) if their carbon can become graphite, against 85 K for guessing their median. Many of the published ones are only upper bounds, and one is disputed. On the old cases, which are no test of the changes, it grew the metal in 19 of the 24 that did (RPBE in 4, and rev-vdW-DF2 in 2 if every adsorbate crowds every other), and wrongly in 3 of the 11 that didn't. It was off by 78 K (16%; +58 K) in 18 lowest reported temperatures of growth, against 47 K for guessing, and by 267 K (50%; +255 K) in 8 of decomposition, or 126 K (24%; +37 K) with graphite, against 86 K. Temperatures outside 50 to 650 °C count as those ends, and without graphite 9 of the 15 precursors didn't decompose below 650 °C. Most of the processes that grew the metal burn the ligands of Ru, Rh or Ir, and none confirms the model's growth from a chloride, or of a silicide or an aluminide.", "The model also missed our pass mark on published processes for Co, Cu, Ni, Pt, W and four nitrides, with no silicide or aluminide among them. They were listed beforehand, but the model was then changed after runs on closely related cycles, and a few weren't calculated. In rev-vdW-DF2 it grew the metal in 13 of 15 that did (7 if every adsorbate crowds every other, and 4 in RPBE), though two of those were only a Cu precursor's own decomposition. The count stayed at 13 until more of nitrogen's steps were added, which made it 14, but that came after these results had been seen, so the gain is no test. It grew the metal in just 2 of 12 more that had been set aside as poorer tests. It grew a conducting nitride in 2 of 10 that did, and only from 450 °C. Of 28 that gave an oxide, another nitride or nothing, it wrongly grew the conductor in 11 (4 with that crowding), and nothing in 14. With O₂ or O₃ as the only co-reactant, all 12 processes of Co, Cu, Ni and W really gave oxides, but it gave the metal in 7. It was off by a mean 122 K (23% of the absolute temperature; +89 K with its sign) in 11 lowest reported temperatures of growth, most of all on the nitrides, against 79 K for guessing their median. In 11 temperatures of decomposition, many only bounds and none on Cu or Ni, it was off by 264 K (51%; +264 K), or 135 K (26%; +84 K) with graphite, against 66 K. Those figures count as 650 °C the 2 that didn't grow below that, and the 7 that didn't decompose (1 with graphite).", "Against the tabulated enthalpies of 26 whole reactions of 12 precursors (halides, carbonyls and RuO₄), for each molecule of precursor, the mean absolute error was 1.57 eV (47% of the mean size) in rev-vdW-DF2, 1.59 (47%) in r²SCAN+rVV10, 1.94 (57%) in optB88-vdW and 1.76 (52%) in RPBE. Every one was too far uphill in every method, so the methods' spread doesn't show this error. VASP repeated three of them in all but RPBE, and was a further 0.05 to 0.36 eV uphill (2% to 13% of the error). In rev-vdW-DF2, 93 differences between them of over 0.3 eV (5.1 on average) were 15% off, and 95% had the right sign. So rev-vdW-DF2 missed our pass mark (0.5 eV and 15%). For 3 that burn two precursors' ligands, the mean absolute error was 5.53 eV (8.9% of the mean size) in rev-vdW-DF2, 4.46 (7.1%) in r²SCAN+rVV10, 5.67 (9.1%) in optB88-vdW and 4.88 (7.8%) in RPBE. So rev-vdW-DF2 missed our pass mark (the same).", "Against 15 barriers of small molecules on Ru, Rh, Ir and NiAl, derived from measurements (three are those of functionals that match molecular beams, one of them RPBE), the mean absolute error was 0.41 eV (46% of the mean size) in rev-vdW-DF2, 0.50 (55%) in r²SCAN+rVV10, 0.35 (39%) in optB88-vdW and 0.16 (18%) in RPBE. On average rev-vdW-DF2 put the 7 from the gas 0.56 eV (77%) too low, the 5 splittings on the surface 0.29 eV (31%) too low and the 3 recombinations 0.28 eV (22%) too high. In rev-vdW-DF2, 29 differences between them of over 0.2 eV (0.87 on average) were 58% off, and 86% had the right sign. So rev-vdW-DF2 missed our pass mark (0.2 eV and 25%, with differences under 50% off and 85% right in sign). RPBE met it. Trends between faces are barely tested. No measured case had a halogen, a precursor or a large ligand, or was on Mo or a silicide.", "Against 9 binding energies of H, O and small molecules on Ru, Rh and Ir, derived from measurements, the mean absolute error was 0.33 eV (29% of the mean size) in rev-vdW-DF2, 0.49 (43%) in r²SCAN+rVV10, 0.33 (29%) in optB88-vdW and 0.29 (25%) in RPBE. In rev-vdW-DF2, all of them were too strong. RPBE's error is mostly that of NH₃ and two alkanes, which it binds too weakly or not at all. In rev-vdW-DF2, 7 differences between them of over 0.2 eV (0.61 on average) were 25% off, and 100% had the right sign. So rev-vdW-DF2 missed our pass mark (0.2 eV and 25%, with differences under 50% off and 85% right in sign). Trends between faces are barely tested. No measured case had a halogen, a precursor or a large ligand, or was on Mo or a compound."], "this_network": {"fragments": 78, "steps": {"with a saddle": 110, "with an estimated top": 1}, "layers": 16}, "how_steps_are_given": "Each functional's list is the reaction energy and the barrier (electronic, in eV), and log10 of the rate constant per second at 200, 300 and 400 °C. All are for the bare face, and count from reactants that lie apart, so crowding changes them. A rate is the constant times each reactant's coverage, and a landing's is for one site at its dose's pressure. The bonds and the prefactor are rev-vdW-DF2's, and the prefactor goes with the electronic barrier at 300 °C. The lists of fastest steps rank only scissions, chosen transfers and desorption, and not additions or most other reverse steps, which may be faster.", "cycle": {"simulation": "rev-vdW-DF2's at 400 °C", "outcome": "no growth of TiSi2, with solid SiC favoured", "route": "A closed route for one unit of film, which doesn't run at any useful rate. It's pieced together from the commonest steps in any of that simulation's cycles, with a preference for taking up a co-reactant and for ordinary by-products.", "net": {"reaction": "Ti(C6H6)2(g) + 2 SiH3N(CH3)2(g) → TiSi2(s) + 2 C6H6(g) + 2 CH3NCH2(g) + 4 H2(g)", "electronic energy, and free energy at 200, 300 and 400 °C with each gas at 1 bar, in eV": {"rev-vdW-DF2": [1.01, -2.36, -2.97, -3.58], "r²SCAN+rVV10": [1.46, -1.91, -2.52, -3.13], "optB88-vdW": [1.29, -2.08, -2.69, -3.3], "RPBE": [0.36, -3.01, -3.62, -4.23]}, "agreement": "The functionals agree on the sign at 300 °C, where they differ by up to 1.10 eV, or 37% of its mean size.", "by_other_methods": {"about": "Enthalpy at 298 K, partly from measurement. The gases and the solid's free atoms are in each method, in Gaussians, with rev-vdW-DF2's vibrations. The atoms condense by their elements' measured enthalpies of sublimation (CRC Handbook, 2000), and a compound forms from its elements in rev-vdW-DF2. It has no spin–orbit coupling, whose lowering of a heavy atom would put deposition further downhill. No rate or simulation uses it. Against the tabulated enthalpies of 12 reductions of gaseous halides and oxides by H₂, the mean absolute error was 0.46 eV (20% of the mean size) in ωB97M-V, 0.55 (23%) in ωB97M(2) and 0.35 (15%) in CCSD(T). So ωB97M-V missed our pass mark (0.5 eV and 15%). On the 26 reactions by which the slabs' methods were checked, the mean absolute error was 0.72 eV (21% of the mean size) in ωB97M-V, 0.85 (25%) in ωB97M(2) and 0.32 (9.4%) in CCSD(T). On the 3 that burn ligands, the mean absolute error was 1.68 eV (2.7% of the mean size) in ωB97M-V, 1.68 (2.7%) in ωB97M(2) and 0.32 (2.1%) in CCSD(T) (on the 1 that gave a value). No scored case had Rh or Ir.", "enthalpy_at_25_°C_eV": {"CCSD(T)": 0.68, "ωB97M-V": 0.04, "ωB97M(2)": 0.75}}}, "doses": [{"dose": "Ti(C6H6)2", "sum": "Ti(C6H6)2(g) + 2 Si* → TiSi2(s) + 2 C6H6(g)", "steps": [{"step": "Ti(C6H6)2(g) → Ti(C6H6)2*", "rev-vdW-DF2": [-1.41, 0.0, 3.8, 3.7, 3.7], "r²SCAN+rVV10": [-1.49, 0.0, 3.8, 3.7, 3.7], "optB88-vdW": [-1.49, 0.0, 3.8, 3.7, 3.7], "RPBE": [-0.2, 0.0, 1.4, 1.3, 1.2]}, {"step": "Ti(C6H6)2* → Ti(C6H6)* + C6H6*", "times": "2", "rev-vdW-DF2": [-2.03, 0.56, 6.2, 7.1, 7.8], "r²SCAN+rVV10": [-2.06, 0.59, 5.9, 6.9, 7.6], "optB88-vdW": [-1.97, 0.55, 6.3, 7.2, 7.9], "RPBE": [-1.34, 1.08, 0.6, 2.6, 3.9], "bonds_at_the_saddle": "Ti–C 2.32 Å", "log10_prefactor": 12.0}, {"step": "Ti(C6H6)* → Ti(cyclo[CCHCHCHCHCH])* + H*", "rev-vdW-DF2": [0.29, 0.98, 3.7, 5.3, 6.5], "r²SCAN+rVV10": [0.31, 0.98, 3.7, 5.3, 6.4], "optB88-vdW": [0.42, 1.0, 3.5, 5.1, 6.3], "RPBE": [0.64, 1.06, 2.8, 4.6, 5.8], "bonds_at_the_saddle": "C–H 1.75 Å", "log10_prefactor": 13.9}, {"step": "Ti(cyclo[CCHCHCHCHCH])* → Ti* + cyclo[CCHCHCHCHCH]*", "rev-vdW-DF2": [0.74, 1.7, -4.6, -1.5, 0.7], "r²SCAN+rVV10": [0.84, 1.79, -5.6, -2.3, 0.1], "optB88-vdW": [0.66, 1.59, -3.4, -0.5, 1.6], "RPBE": [0.83, 1.79, -5.6, -2.3, 0.0], "bonds_at_the_saddle": "Ti–C 2.29 Å", "log10_prefactor": 13.5}, {"step": "Ti(C6H6)* + cyclo[CCHCHCHCHCH]* → Ti(cyclo[CCHCHCHCHCH])(C6H6)*", "rev-vdW-DF2": [0.38, 1.14, 2.0, 4.1, 5.6], "r²SCAN+rVV10": [0.36, 1.19, 1.4, 3.7, 5.2], "optB88-vdW": [0.24, 1.04, 3.1, 5.0, 6.4], "RPBE": [0.13, 0.82, 5.4, 6.9, 8.0], "bonds_at_the_saddle": "Ti–C 3.13 Å", "log10_prefactor": 14.1}, {"step": "Ti(cyclo[CCHCHCHCHCH])(C6H6)* + H* → Ti(C6H6)2*", "rev-vdW-DF2": [1.54, 2.09, -9.9, -6.1, -3.4], "r²SCAN+rVV10": [1.58, 2.18, -10.9, -6.9, -4.1], "optB88-vdW": [1.58, 2.17, -10.7, -6.8, -4.0], "RPBE": [0.92, 2.03, -9.3, -5.6, -3.0], "bonds_at_the_saddle": "C–H 1.69 Å", "log10_prefactor": 12.3}, {"step": "C6H6* → C6H6(g)", "times": "2", "rev-vdW-DF2": [1.46, 1.46, 2.0, 4.5, 6.3], "r²SCAN+rVV10": [1.47, 1.47, 1.9, 4.4, 6.2], "optB88-vdW": [1.42, 1.42, 2.4, 4.9, 6.6], "RPBE": [0.1, 0.1, 13.0, 13.1, 13.1], "log10_prefactor": 17.4}, {"step": "Ti* → Ti(s)", "reaction_energy_eV": {"rev-vdW-DF2": -0.28, "r²SCAN+rVV10": -0.21, "optB88-vdW": -0.27, "RPBE": -0.27}}, {"step": "1/2 Ti(s) + Si* → 1/2 TiSi2(s)", "times": "2", "reaction_energy_eV": {"rev-vdW-DF2": -0.21, "r²SCAN+rVV10": -0.22, "optB88-vdW": -0.13, "RPBE": -0.18}}]}, {"dose": "SiH3N(CH3)2", "sum": "2 SiH3N(CH3)2(g) → 2 CH3NCH2(g) + 4 H2(g) + 2 Si*", "steps": [{"step": "SiH3N(CH3)2(g) → SiH3N(CH3)2*", "times": "2", "rev-vdW-DF2": [-1.84, 0.0, 5.0, 4.9, 4.9], "r²SCAN+rVV10": [-1.94, 0.0, 5.0, 4.9, 4.9], "optB88-vdW": [-1.78, 0.0, 5.0, 4.9, 4.9], "RPBE": [-0.63, 0.0, 5.0, 4.9, 4.2]}, {"step": "SiH3N(CH3)2* → SiH2N(CH3)2* + H*", "times": "2", "rev-vdW-DF2": [-0.66, 0.0, 13.0, 13.1, 13.1], "r²SCAN+rVV10": [-0.73, 0.01, 13.0, 13.1, 13.1], "optB88-vdW": [-0.63, 0.01, 13.0, 13.1, 13.1], "RPBE": [-0.65, 0.0, 13.0, 13.1, 13.1], "bonds_at_the_saddle": "Si–H 1.87 Å", "log10_prefactor": 13.1}, {"step": "SiH2N(CH3)2* → N(CH3)2* + SiH2*", "times": "2", "rev-vdW-DF2": [0.05, 0.29, 10.5, 11.0, 11.3], "r²SCAN+rVV10": [0.09, 0.33, 10.0, 10.6, 11.0], "optB88-vdW": [0.03, 0.3, 10.4, 10.9, 11.3], "RPBE": [-0.1, 0.25, 10.9, 11.3, 11.6], "bonds_at_the_saddle": "N–Si 2.43 Å", "log10_prefactor": 13.5}, {"step": "N(CH3)2* → CH3NCH2* + H*", "times": "2", "rev-vdW-DF2": [-0.03, 1.08, 1.3, 3.1, 4.3], "r²SCAN+rVV10": [-0.08, 1.05, 1.7, 3.4, 4.6], "optB88-vdW": [0.04, 1.2, 0.1, 2.1, 3.4], "RPBE": [0.3, 1.47, -2.8, -0.4, 1.4], "bonds_at_the_saddle": "C–H 1.64 Å", "log10_prefactor": 12.6}, {"step": "CH3NCH2* → CH3NCH2(g)", "times": "2", "rev-vdW-DF2": [2.22, 2.22, -4.5, -0.5, 2.2], "r²SCAN+rVV10": [2.39, 2.39, -6.3, -2.0, 0.9], "optB88-vdW": [2.22, 2.22, -4.5, -0.5, 2.2], "RPBE": [1.25, 1.25, 5.9, 8.0, 9.5], "log10_prefactor": 19.0}, {"step": "SiH2* → SiH* + H*", "times": "2", "rev-vdW-DF2": [0.02, 0.31, 10.5, 11.0, 11.4], "r²SCAN+rVV10": [0.13, 0.35, 10.1, 10.7, 11.1], "optB88-vdW": [0.03, 0.34, 10.2, 10.7, 11.2], "RPBE": [0.09, 0.32, 10.4, 10.9, 11.3], "bonds_at_the_saddle": "Si–H 2.15 Å", "log10_prefactor": 13.7}, {"step": "SiH* → Si* + H*", "times": "2", "rev-vdW-DF2": [-0.06, 0.19, 11.5, 11.9, 12.1], "r²SCAN+rVV10": [-0.04, 0.22, 11.2, 11.6, 11.8], "optB88-vdW": [-0.04, 0.22, 11.2, 11.6, 11.8], "RPBE": [-0.04, 0.19, 11.6, 11.9, 12.1], "bonds_at_the_saddle": "Si–H 1.98 Å", "log10_prefactor": 13.5}, {"step": "2 H* → H2*", "times": "4", "rev-vdW-DF2": [0.09, 0.53, 7.7, 8.7, 9.4], "r²SCAN+rVV10": [0.08, 0.51, 8.0, 8.9, 9.5], "optB88-vdW": [0.07, 0.58, 7.2, 8.2, 9.0], "RPBE": [0.02, 0.5, 8.0, 8.9, 9.6], "bonds_at_the_saddle": "H–H 1.12 Å", "log10_prefactor": 13.3}, {"step": "H2* → H2(g)", "times": "4", "rev-vdW-DF2": [0.39, 0.39, 10.4, 10.9, 11.3], "r²SCAN+rVV10": [0.43, 0.43, 9.9, 10.5, 11.0], "optB88-vdW": [0.38, 0.38, 10.4, 11.0, 11.3], "RPBE": [0.17, 0.17, 12.7, 12.8, 12.9], "log10_prefactor": 14.3}]}]}, "competing_reactions": {"fastest_steps_of_each_reactant_and_ligand": {"Ti(C6H6)2*": [{"step": "Ti(C6H6)2* → Ti(cyclo[CCHCHCHCHCH])(C6H6)* + H*", "rev-vdW-DF2": [-1.54, 0.54, 7.1, 7.9, 8.4], "r²SCAN+rVV10": [-1.58, 0.6, 6.5, 7.3, 7.9], "optB88-vdW": [-1.58, 0.59, 6.6, 7.4, 8.0], "RPBE": [-0.92, 1.11, 1.1, 2.9, 4.1], "bonds_at_the_saddle": "C–H 1.69 Å", "log10_prefactor": 12.6}, {"step": "Ti(C6H6)2* → Ti(C6H6)* + C6H6*", "values": "as above"}, {"step": "Ti(C6H6)2* → Ti(C6H6)2(g)", "rev-vdW-DF2": [1.41, 1.41, 2.4, 4.8, 6.5], "r²SCAN+rVV10": [1.49, 1.49, 1.6, 4.2, 6.0], "optB88-vdW": [1.49, 1.49, 1.6, 4.2, 5.9], "RPBE": [0.2, 0.2, 13.0, 13.1, 13.1], "log10_prefactor": 17.3}], "SiH3N(CH3)2*": [{"step": "SiH3N(CH3)2* → SiH2N(CH3)2* + H*", "values": "as above"}, {"step": "SiH3N(CH3)2* → N(CH3)2* + SiH3*", "rev-vdW-DF2": [-0.54, 0.11, 11.7, 11.9, 12.1], "r²SCAN+rVV10": [-0.56, 0.13, 11.5, 11.7, 11.9], "optB88-vdW": [-0.54, 0.06, 12.3, 12.4, 12.5], "RPBE": [-0.73, 0.08, 12.0, 12.2, 12.3], "bonds_at_the_saddle": "N–Si 2.18 Å", "log10_prefactor": 12.9}, {"step": "SiH3N(CH3)2* → SiH3N(CH3)2(g)", "rev-vdW-DF2": [1.84, 1.84, -0.9, 2.4, 4.7], "r²SCAN+rVV10": [1.94, 1.94, -2.0, 1.5, 4.0], "optB88-vdW": [1.78, 1.78, -0.2, 3.0, 5.2], "RPBE": [0.63, 0.63, 12.0, 13.1, 13.1], "log10_prefactor": 18.6}], "C6H6*": [{"step": "C6H6* → C6H6(g)", "values": "as above"}, {"step": "C6H6* → cyclo[CCHCHCHCHCH]* + H*", "rev-vdW-DF2": [0.11, 1.37, -0.1, 2.1, 3.7], "r²SCAN+rVV10": [0.12, 1.45, -0.9, 1.5, 3.2], "optB88-vdW": [0.15, 1.47, -1.2, 1.3, 3.0], "RPBE": [0.29, 1.57, -2.2, 0.4, 2.3], "bonds_at_the_saddle": "C–H 1.67 Å", "log10_prefactor": 14.2}]}, "the_precursor_alone": {"about": "One dose and purge of the precursor on the clean face at 400 °C, in rev-vdW-DF2's simulation.", "gases_given_off_less_taken_up_per_nm2": {"H2(g)": 6.0, "Ti(C6H6)2(g)": -1.6, "C6H6(g)": 0.32, "C2H2(g)": 0.07}, "left_on_each_nm2": {"C2*": 3.3, "Si*": 3.1, "CHCHCC*": 1.9, "CCCHCHCC*": 0.35, "CCHC*": 0.11}, "one_of_its_routes": "TiSi2(s) + Ti(C6H6)2(g) → 2 TiSi(s) + 2 CCCHCHCC* + 4 H2(g)", "steps": [{"step": "Ti(C6H6)2(g) → Ti(C6H6)2*", "values": "as above"}, {"step": "Ti(C6H6)2* → Ti(cyclo[CCHCHCHCHCH])(C6H6)* + H*", "values": "as above"}, {"step": "Ti(cyclo[CCHCHCHCHCH])(C6H6)* → Ti(C6H6)* + cyclo[CCHCHCHCHCH]*", "rev-vdW-DF2": [-0.38, 0.76, 4.7, 6.1, 7.1], "r²SCAN+rVV10": [-0.36, 0.83, 4.0, 5.5, 6.6], "optB88-vdW": [-0.24, 0.8, 4.3, 5.8, 6.8], "RPBE": [-0.13, 0.69, 5.4, 6.7, 7.6], "bonds_at_the_saddle": "Ti–C 3.13 Å", "log10_prefactor": 12.8}, {"step": "Ti(C6H6)* → Ti(cyclo[CCHCHCHCHCH])* + H*", "values": "as above"}, {"step": "Ti(cyclo[CCHCHCHCHCH])* → Ti* + cyclo[CCHCHCHCHCH]*", "values": "as above"}, {"step": "cyclo[CCHCHCHCHCH]* → cyclo[CCCHCHCHCH]* + H*", "times": "2", "rev-vdW-DF2": [0.2, 0.87, 5.4, 6.8, 7.8], "r²SCAN+rVV10": [0.16, 0.9, 5.1, 6.5, 7.5], "optB88-vdW": [0.18, 0.95, 4.6, 6.1, 7.1], "RPBE": [0.31, 1.02, 3.9, 5.5, 6.7], "bonds_at_the_saddle": "C–H 1.62 Å", "log10_prefactor": 14.4}, {"step": "cyclo[CCCHCHCHCH]* → cyclo[CCCCHCHCH]* + H*", "times": "2", "rev-vdW-DF2": [0.73, 1.26, 1.4, 3.5, 5.0], "r²SCAN+rVV10": [0.75, 1.37, 0.3, 2.6, 4.2], "optB88-vdW": [0.72, 1.39, 0.0, 2.4, 4.0], "RPBE": [0.71, 1.44, -0.5, 1.9, 3.6], "bonds_at_the_saddle": "C–H 1.82 Å", "log10_prefactor": 14.6}, {"step": "cyclo[CCCCHCHCH]* → CCHCHCHCC*", "times": "2", "rev-vdW-DF2": [-0.16, 1.16, 1.1, 3.2, 4.6], "r²SCAN+rVV10": [-0.22, 1.26, 0.1, 2.3, 3.9], "optB88-vdW": [-0.13, 1.26, 0.1, 2.3, 3.9], "RPBE": [0.07, 1.43, -1.7, 0.8, 2.6], "bonds_at_the_saddle": "C–C 1.99 Å", "log10_prefactor": 13.4}, {"step": "CCHCHCHCC* → CCCHCHCC* + H*", "times": "2", "rev-vdW-DF2": [0.3, 1.45, -0.4, 2.0, 3.7], "r²SCAN+rVV10": [0.43, 1.57, -1.7, 0.9, 2.8], "optB88-vdW": [0.43, 1.52, -1.1, 1.4, 3.2], "RPBE": [0.36, 1.58, -1.7, 0.9, 2.7], "bonds_at_the_saddle": "C–H 1.55 Å", "log10_prefactor": 14.8}, {"step": "2 H* → H2*", "times": "4", "values": "as above"}, {"step": "H2* → H2(g)", "times": "4", "values": "as above"}, {"step": "Ti* → Ti(s)", "values": "as above"}, {"step": "TiSi2(s) → TiSi(s) + Si*", "times": "2", "reaction_energy_eV": {"rev-vdW-DF2": -0.51, "r²SCAN+rVV10": -0.6, "optB88-vdW": -0.61, "RPBE": -0.53}}, {"step": "1/2 Ti(s) + Si* → 1/2 TiSi2(s)", "times": "2", "values": "as above"}]}, "by_thermodynamics": {"about": "Each reactant's most favourable overall reaction by itself or with the film, whatever its rate, among the calculated solids and this network's gases, by rev-vdW-DF2's free energy at 300 °C.", "Ti(C6H6)2": {"reaction": "11/3 TiSi2(s) + Ti(C6H6)2(g) → 22/3 SiC(s) + 14/3 TiC(s) + 6 H2(g)", "electronic energy, and free energy at 200, 300 and 400 °C with each gas at 1 bar, in eV": {"rev-vdW-DF2": [-7.34, -10.82, -11.26, -11.71], "r²SCAN+rVV10": [-8.46, -11.94, -12.38, -12.83], "optB88-vdW": [-8.57, -12.06, -12.5, -12.94], "RPBE": [-3.39, -6.87, -7.31, -7.76]}, "agreement": "The functionals agree on the sign at 300 °C, where they differ by up to 5.19 eV, or 48% of its mean size."}, "SiH3N(CH3)2": {"reaction": "TiSi2(s) + SiH3N(CH3)2(g) → 2 SiC(s) + TiN(s) + Si(s) + 9/2 H2(g)", "electronic energy, and free energy at 200, 300 and 400 °C with each gas at 1 bar, in eV": {"rev-vdW-DF2": [-2.28, -4.56, -4.89, -5.23], "r²SCAN+rVV10": [-2.39, -4.68, -5.0, -5.34], "optB88-vdW": [-2.63, -4.92, -5.25, -5.58], "RPBE": [-0.94, -3.23, -3.56, -3.9]}, "agreement": "The functionals agree on the sign at 300 °C, where they differ by up to 1.69 eV, or 36% of its mean size."}}, "decomposition_in_the_gas": {"method": "Single points in Gaussian bases in our DFT code, on PBE0-D3(BJ) structures, for the single steps that a search with the learned potential OrbMol-v2 found likeliest. Saddles have transition-state theory's rates, and bonds that break without one a ceiling, from rejoining at every collision. The rates are for 10 Pa of the vapour in 100 Pa of N2, and are forward ones alone, so less is lost where the products rejoin. Surfaces, chains and routes of several steps aren't counted, and can be far faster. Against 5 measured rates of silanes' and aluminium alkyls' eliminations at high pressure, the rates were off by a mean factor of 18.1 in ωB97M-V, 19.8 in PBE0-D3(BJ) and 86.0 in r²SCAN-D4. As free-energy barriers, in ωB97M-V, 8 differences between them of over 0.2 eV (0.68 on average) were 29% off, and 100% had the right sign. So ωB97M-V missed our pass mark (tenfold, with differences under 50% off and 85% right in sign). No transition metal's rate was checked, nor the slowing at low pressure. These rates aren't in the simulation.", "Ti(C6H6)2": {"fastest_at_400_°C": "Ti(C6H6)2 → Ti(C6H6) + C6H6", "doubts": ["Some of these results are doubtful; see the notes after them."], "log10 of a ceiling on the calculated channels' forward rate per second at 200, 300 and 400 °C": {"ωB97M-V": [-10.7, -5.3, -1.5], "PBE0-D3(BJ)": [-13.1, -7.3, -3.2], "r²SCAN-D4": [-14.2, -8.2, -4.0], "ωB97M(2)": [-18.5, -11.7, -7.0], "CCSD(T)": [-18.9, -12.1, -7.3]}, "notes_on_the_results": {"doubts": ["The fastest channel, Ti(C6H6)2 → Ti(C6H6) + C6H6, needs a change of spin, so its real rate may be lower by many powers of ten.", "ωB97M-V's energy of Ti(C6H6)2 → Ti(C6H6) + C6H6 is 75 kJ/mol below CCSD(T)'s 360 (both electronic), so the main value is unsure.", "The energy of Ti(C6H6)2 → Ti(C6H6) + C6H6 by ωB97M(2) lies 39 kJ/mol outside the other functionals' 286 to 318 (all electronic). Either side may be wrong."]}}, "SiH3N(CH3)2": {"fastest_at_400_°C": "SiH3N(CH3)2 → SiHN(CH3)2 + H2", "log10 of the calculated channels' forward rate per second at 200, 300 and 400 °C": {"ωB97M-V": [-14.8, -9.8, -6.3], "PBE0-D3(BJ)": [-13.4, -8.7, -5.3], "r²SCAN-D4": [-12.9, -8.3, -4.9], "ωB97M(2)": [-15.8, -10.6, -7.0], "CCSD(T)": [-15.0, -10.0, -6.5]}}}}, "simulated_growth": {"about": "Simulated every 25 °C. Growth is the metal's atoms a nm² in the last cycle, and counts from 0.15. It's unlimited, as in chemical vapour deposition, if it's over 30 or if a dose of the precursor by itself still deposits over a quarter as much after 200 to 1,900 s of it, on the shared steps, which lack any traps or routes that this cycle's add. That deposit may then still be changing, by tenfold or more. What one reactant deposits otherwise is named at about that share, and etching is a net loss of the metal. Such rates assume an endless supply of gas. Self-limited growth needn't be saturated, since the cycle may clear the residues that stop a reactant by itself. A window is where growth is self-limited, the metal's share of the deposit is within 9 at.% of the film's, the precursor doesn't go on depositing with its residues, and no foreign solid is named. One is named only if it's favoured at the end of every dose (in unlimited growth, of the precursor's), among the elements and the incomplete set of compounds, nearly all binary, that were calculated. The face also has to hold over one atom a nm² of each of its foreign elements, even if only in whole ligands, so a solid may be favoured within a window too. Of several, the one that gains most for each of its atoms is named, though another may be more stable. All four functionals put every checked deposition from a halide, a carbonyl or RuO4 too far uphill, by about half of its enthalpy's mean size, so a lack of growth, or etching, may be false even where they agree.", "doubt": "The precursor's carbon has no sink in the model's main runs, so any that stays shuts the face, and limits the growth by assumption. A lack of deposition by the precursor alone, or a window's upper end, is therefore no sign that it's stable. In the other limit, if its carbon can also become graphite with no barrier, which may be too easy, the precursor alone first goes on depositing at 325 °C in rev-vdW-DF2. Only bare C atoms and chains become graphite, so any other fragments can jam the face, and delay that by over 100 K. Near or below the simulated amounts of Si*, DFT's layers rebuild the face or react, so their saturation is unsure, and a real face may go on reacting.", "rev-vdW-DF2": {"outcomes": {"50 °C": "no growth of TiSi2, with solid Si3N4 favoured", "75 to 650 °C": "no growth of TiSi2, with solid SiC favoured"}, "°C": [100, 150, 200, 250, 300, 350, 400], "Ti in a cycle": [0, 0, 0, 0, 0, 0, 0], "Si in a cycle": [0, 0, 0, 0, 0, 0, 0], "Ti from the precursor alone, with no sink for its carbon": [0, 0, 0, 0.01, 0, 0, 0], "Ti from the precursor alone, if its residues can form solids, and its carbon graphite, with no barrier": [0, 0, 0, 0.011, 0.0072, 1.5, 2.9], "still_changing_in_the_last_cycle": "250 °C", "C left in broken ligands by its first dose": [12, 16, 17, 17, 17, 17, 17], "at_400_°C_where_the_cycles_give_no_growth": {"left_on_each_nm2": {"Si*": 15, "C2*": 8.1}, "most_limiting_step": "The face is still slowly filling with C, of which the doses remove less than they bring."}}, "r²SCAN+rVV10": {"outcomes": {"50 to 100 °C": "no growth of TiSi2, with solid Si3N4 favoured", "125 to 650 °C": "no growth of TiSi2, with solid SiC favoured"}, "°C": [100, 150, 200, 250, 300, 350, 400], "Ti in a cycle": [0, 0, 0, 0, 0, 0, 0], "Si in a cycle": [0, 0, 0, 0.0071, 0, 0, 0], "Ti from the precursor alone, with no sink for its carbon": [0, 0, 0, 0, 0.018, 0, 0], "Ti from the precursor alone, if its residues can form solids, and its carbon graphite, with no barrier": [0, 0, 0, 0, 0.029, 0.26, 2.5], "still_changing_in_the_last_cycle": "275 °C", "C left in broken ligands by its first dose": [12, 17, 17, 17, 17, 17, 17], "at_400_°C_where_the_cycles_give_no_growth": {"left_on_each_nm2": {"Si*": 14, "C2*": 8.1, "N*": 0.1}}}, "optB88-vdW": {"outcomes": {"50 °C": "no growth of TiSi2, with solid SiC favoured", "75 °C": "no growth of TiSi2, with solid Si3N4 favoured", "100 to 150 °C": "no growth of TiSi2, with solid SiC favoured", "175 °C": "no growth of TiSi2, with solid Si3N4 favoured", "200 to 650 °C": "no growth of TiSi2, with solid SiC favoured"}, "°C": [100, 150, 200, 250, 300, 350, 400], "Ti in a cycle": [0, 0, 0, 0, 0, 0, 0], "Si in a cycle": [0, 0, 0.0085, 0, 0, 0, 0], "Ti from the precursor alone, with no sink for its carbon": [0, 0, 0, 0.0064, 0, 0, 0], "Ti from the precursor alone, if its residues can form solids, and its carbon graphite, with no barrier": [0, 0, 0, 0.012, 0, 1.4, 3.1], "C left in broken ligands by its first dose": [10, 12, 15, 17, 16, 16, 16], "at_400_°C_where_the_cycles_give_no_growth": {"left_on_each_nm2": {"Si*": 14, "C2*": 8.1, "N*": 0.054}, "most_limiting_step": "The face is still slowly filling with C, of which the doses remove less than they bring."}}, "RPBE": {"outcomes": {"50 to 150 °C": "no growth of TiSi2, with solid SiC favoured", "175 to 650 °C": "no growth of TiSi2"}, "°C": [100, 150, 200, 250, 300, 350, 400], "Ti in a cycle": [0, 0, 0, 0, 0, 0, 0], "Si in a cycle": [0, 0, 0, 0, 0, 0, 0], "Ti from the precursor alone, with no sink for its carbon": [0, 0, 0, 0, 0, 0, 0], "Ti from the precursor alone, if its residues can form solids, and its carbon graphite, with no barrier": [0, 0, 0, 0, 0, 0, 0], "C left in broken ligands by its first dose": [0, 0, 0, 0, 0, 0, 0], "at_400_°C_where_the_cycles_give_no_growth": {"left_on_each_nm2": {"Si*": 14, "C2*": 0.16}, "most_limiting_step": "Ti(C6H6)2* → Ti(cyclo[CCHCHCHCHCH])(C6H6)* + H*, in the dose and purge of Ti(C6H6)2. Its barrier on the bare face is 1.11 eV. Made ten times faster both ways, it raises the growth a few cycles later from 7.2e-07 to 4.9e-06, the most of 31 tried that pile up no residue. Over the last 20 of 200 more cycles the mean growth is 4.8e-06 with that haste, and 7.2e-07 without."}}, "rev-vdW-DF2, if every adsorbate crowds every other": {"50 to 75 °C": "no growth of TiSi2", "100 to 225 °C": "no growth of TiSi2, with solid SiC favoured", "250 °C": "no growth of TiSi2, with solid C favoured", "275 °C": "no growth of TiSi2, with solid SiC favoured", "300 °C": "no growth of TiSi2, with solid C favoured", "325 to 650 °C": "no growth of TiSi2"}}, "one_simulated_cycle": {"about": "Cycle 100 of rev-vdW-DF2's simulation at 400 °C, on each nm². Only the largest amounts are given.", "doses": [{"dose": "Ti(C6H6)2", "gases_given_off_less_taken_up": {}, "left_after_its_purge": {"Si*": 15, "C2*": 8.1}, "change_in_solids": {}}, {"dose": "SiH3N(CH3)2", "gases_given_off_less_taken_up": {}, "left_after_its_purge": {"Si*": 15, "C2*": 8.1}, "change_in_solids": {}}]}, "simulated_window_up_to_400_°C": {"rev-vdW-DF2": "none", "r²SCAN+rVV10": "none", "optB88-vdW": "none", "RPBE": "none", "agreement": "No functional has one.", "rev-vdW-DF2, if every adsorbate crowds every other": "none"}}